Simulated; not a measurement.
{"material": "amorphous Ba₁₀Te₉₀ oxide", "nominal_atomic_percent": {"Ba": 3.45, "O": 65.52, "Te": 31.03}, "how_its_cells_were_made": "The learned potential PET-MAD-S 1.6 cooled 6 melts of about 100 atoms (starting temperature 2700 to 3200 K) at 60 to 70 K/ps, with its pressure corrected to DFT's, to 45% of their starting temperature, and then to 300 K in a few ps. VASP, in r²SCAN+rVV10 without spin, then relaxed each glass's atoms and volume at 0 K. Springs kept the hot anions from pairing. So fast a quench leaves more disorder than a real glass has, and the composition may really crystallise or unmix.", "cell": "Number 6 of 6. One cell's values scatter about the glass's.", "atoms_in_the_cell": {"Ba": 4, "O": 66, "Te": 31}, "structure": {"method": "A learned potential's quench, last relaxed in r²SCAN+rVV10 by our DFT code.", "cubic_cell_side_angstrom": 11.957, "positions_angstrom": {"Ba": [[9.32, 3.38, 2.9], [6.15, 4.84, 4.37], [1.45, 10.61, 8.77], [0.13, 1.34, 11.73]], "O": [[11.81, 0.13, 6.15], [3.81, 4.54, 2.38], [7.87, 6.42, 2.13], [10.99, 2.44, 4.74], [0.51, 1.02, 9.13], [6.84, 4.48, 7.04], [9.92, 11.18, 0.56], [8.83, 3.34, 11.85], [5.33, 8.4, 1.62], [8.87, 9.15, 5.84], [8.14, 10.65, 8.01], [8.68, 5.6, 4.56], [3.07, 9.32, 10.42], [5.88, 7.05, 6.95], [10.47, 2.61, 9.84], [2.2, 6.67, 2.12], [6.65, 4.98, 11.6], [4.53, 3.6, 0.1], [8.76, 7.18, 10.08], [9.84, 0.84, 8.11], [7.0, 11.54, 0.51], [5.31, 10.88, 2.69], [2.61, 1.26, 6.15], [11.15, 5.75, 8.16], [7.51, 2.31, 4.88], [9.31, 8.34, 0.78], [1.12, 4.38, 3.01], [0.74, 10.29, 3.19], [11.41, 8.19, 9.95], [1.85, 3.97, 0.33], [0.96, 3.74, 8.98], [10.98, 7.22, 5.84], [3.3, 3.5, 4.65], [9.5, 9.83, 10.31], [2.16, 9.51, 5.69], [4.24, 6.94, 11.24], [1.19, 7.92, 7.24], [5.03, 1.39, 1.49], [8.66, 0.66, 2.52], [6.79, 3.56, 2.1], [3.84, 9.35, 7.78], [10.89, 10.08, 7.85], [5.08, 0.77, 5.09], [2.94, 9.21, 2.63], [11.33, 3.3, 1.32], [3.46, 6.96, 8.51], [4.62, 6.81, 3.73], [2.76, 11.8, 1.69], [4.59, 2.4, 7.15], [7.65, 2.96, 9.37], [0.14, 10.88, 10.95], [6.17, 0.49, 7.82], [6.9, 8.59, 4.05], [1.11, 5.23, 6.05], [7.5, 11.31, 4.86], [4.17, 4.97, 6.63], [2.86, 1.56, 11.46], [6.84, 7.51, 11.78], [0.89, 7.69, 4.14], [9.42, 3.65, 7.46], [11.29, 5.09, 10.85], [3.36, 0.6, 8.83], [5.46, 1.04, 10.52], [1.15, 0.93, 3.59], [5.87, 10.25, 9.68], [10.58, 5.88, 2.58]], "Te": [[3.94, 1.99, 9.97], [0.58, 5.48, 9.51], [8.38, 10.98, 1.68], [2.9, 3.2, 6.46], [5.39, 5.59, 7.92], [4.47, 8.45, 9.66], [9.23, 6.93, 3.4], [11.36, 0.69, 4.4], [6.59, 3.17, 0.3], [10.95, 9.61, 11.63], [7.11, 9.57, 5.71], [9.77, 8.4, 9.02], [2.36, 11.33, 3.45], [9.19, 4.0, 10.14], [5.4, 6.54, 0.67], [9.71, 11.24, 6.97], [4.27, 0.45, 6.89], [8.58, 6.76, 0.11], [4.92, 8.65, 3.43], [3.12, 7.93, 6.76], [6.93, 11.71, 9.4], [11.25, 5.36, 6.22], [2.65, 5.36, 3.66], [6.63, 0.91, 4.0], [0.33, 4.87, 1.27], [11.41, 2.13, 8.16], [0.32, 8.79, 5.67], [3.22, 2.89, 1.26], [4.88, 11.55, 0.98], [1.28, 8.37, 2.37], [7.76, 2.82, 7.41]]}}, "density": {"method": "The volume that VASP's r²SCAN+rVV10 gave after the learned potential's quench.", "known_error": "It was 4% from the measured density (root mean square) in 45 oxide glasses and dense films.", "g_per_cm3": 5.4}, "thermal_conductivity": {"method": "Calculated by the harmonic theory of Allen and Feldman, in r²SCAN+rVV10 without spin, by our plane-wave PAW DFT code. That relaxed the cell's atoms again at its volume, to 0.003 eV/Å, and found its force constants by perturbation theory, at 500 eV and Γ. They were interpolated to 4×4×4 wavevectors, with the long-ranged forces of the Born charges. A mode's diffusivity sums its couplings to the others by the heat flux, and we gave that sum's delta function a Gaussian's standard deviation of 0.84 meV, which is four spacings of the lower half of the modes. The modes have Bose–Einstein statistics, and the structure is frozen at every temperature. Anharmonicity, the long free paths of sound waves, any electrons' heat and a film's interfaces are left out.", "known_error": "It usually reads low, and it failed its check on films. For about 55 bulk oxide glasses at room temperature, it gave a median 0.8 of the measured value, and 0.65 to 1.1 for eight in ten. About a quarter of those were measured as diffusivities, which we multiplied by our own heat capacities. For 19 oxide and nitride films the median was 0.8 too, but that range was 0.5 to 1.6, and it predicted the changes between one laboratory's films no better than assuming none. In–Zn and In–Ga–Zn oxides read 0.45 to 0.75, and no oxide of Hf or Zr could be checked. Other temperatures are nearly unchecked, and the cold values can be much lower still, as Si₃N₄'s was at 100 K.", "cautions": ["Some of these results are doubtful; see the notes after them."], "at_300_k_w_per_m_k": 0.447, "along_x_y_and_z_at_300_k_w_per_m_k": [0.447, 0.461, 0.434], "by_temperature_w_per_m_k": {"100 K": 0.277, "150 K": 0.345, "200 K": 0.391, "250 K": 0.424, "300 K": 0.447, "400 K": 0.477, "500 K": 0.494, "600 K": 0.504}, "notes_on_the_results": {"cautions": ["In this cell, some interpolated modes away from Γ are imaginary, and are left out."]}}, "dielectric_response": {"method": "Perturbation theory in r²SCAN+rVV10 by our DFT code, on a shifted 2×2×2 mesh, with the ions' part from the harmonic modes at Γ. One soft mode can dominate that part in a cell.", "known_error": "These weren't themselves checked against measurements. In 356 oxide cells both constants were a median 2% above those of a method in VASP, whose static constant erred by about 25% against measured oxides. That one was 1.6 to 1.8 times too high for five of nine films with much La or Zr, and only 0.4 to 0.6 of the four highest measured constants, those of Nb₂O₅, SrTa₂O₆, LaLuO₃ and a bismuth borate.", "electronic_dielectric_constant": 4.24, "static_dielectric_constant": 26.2, "mean_born_charges_e": {"Ba": 2.95, "O": -2.1, "Te": 4.09}}, "run_times": ["r²SCAN+rVV10 relaxation, perturbation theory with a field and Allen–Feldman sums in our DFT code (101 atoms): 924 s on 16 vCPUs (AMD EPYC)."]}